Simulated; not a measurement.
{"formula": "ZrZn2", "space_group": "Fd-3m", "property": "relaxed structure and ground state", "method": {"name": "r²SCAN+D3", "program": "dft", "in_general": "The crystal is relaxed with density functional theory in a plane-wave PAW code, using r²SCAN+D3, with spin. That is r²SCAN, a meta-GGA functional, with the D3(BJ) correction for dispersion forces. DFT starts from a learned potential's guess (PET-MAD or PET-OMat) where that lies near the starting structure, and from the starting structure too where the guess goes far. A few collinear magnetic orders are tried wherever a moment survives, and the relaxation keeps the starting symmetry unless such an order lowers it. All this is at 0 K, for perfectly ordered crystals, without zero-point energy, spin–orbit coupling or a Hubbard U. D3 adds an attraction between pairs of atoms, whose strength goes by their elements and their numbers of neighbours. It is used with Becke–Johnson damping and without its three-body term. D4 has one, but its pair terms differ too, since they depend on charges and have other fitted numbers. In the binding between layers, chains or molecules, that difference outweighed the triples in about half of 38 crystals that we compared. For some elements the pairs' strength can change abruptly with the number of neighbours, which put steps of up to 75 meV per atom in the energies of their measured crystals as we scaled the cells. Such steps turned up with Cr, Mn, Fe, Co, Ni, Ge, Mo, Tc, Ru, Pd, In, Sn, W, Re, Tl and Pb, though seldom with some of them."}, "values": {"volume_Å3_per_atom": 16.24, "density_g_per_cm3": 7.56, "formation_energy_eV_per_atom": -0.383, "band_gap_eV": 0.0, "magnetic_order": "ferromagnetic", "net_spin_moment_μB_per_formula_unit": 1.09, "largest_atomic_spin_moment_μB": 0.69}, "structure": {"origin_choice": 2, "cell": {"a": 7.305}, "sites": [["Zr", "8a", 0.125, 0.125, 0.125], ["Zn", "16d", 0.5, 0.5, 0.5]], "relaxed_in": "r²SCAN+D3", "starting_structure": "a measured one from the Crystallography Open Database", "before_relaxation": {"space_group": "Fd-3m", "origin_choice": 2, "cell": {"a": 7.397}, "sites": [["Zr", "8a", 0.125, 0.125, 0.125], ["Zn", "16d", 0.5, 0.5, 0.5]]}}, "measured": ["Measured at an unlisted temperature: a = 7.397 Å (Schreurs et al., Materials Research Bulletin 24, 1141, 1989; COD 1540924). The relaxed volume is 3.7% smaller."], "notes_on_the_results": {"notes": ["Relaxed ZrZn₂: space group Fd-3m, 6 atoms in the primitive cell, 16.24 Å³ per atom, 7.56 g/cm³", "Neighbours: Zr has 12 Zn at 3.03 Å and 4 Zr at 3.16 Å. Zn has 6 Zn at 2.58 Å and 6 Zr at 3.03 Å [icosahedron].", "Formation energy: −0.383 eV per atom, from ω-Zr (space group P6/mmm; r²SCAN+D3 puts this form 16 meV per atom lower than hcp Zr) and hcp Zn (space group P6_3/mmc).", "Magnetism: ferromagnetic, with a net moment of 1.09 μB per formula unit (μ₀M = 0.261 T). The moments within atomic spheres, whose radii are about 0.4 of each atom's shortest bond and so grow with it, are Zr 0.69 μB.", "This is the lowest state found from seven collinear starts. On the structure relaxed from parallel spins, rougher runs with fewer k-points give the states these energies in meV per Zr, by the share of Zr–Zr pairs that are opposed: parallel, 0; 1/4 at 3.16 Å and 7/12 at 6.06 Å (0.5 μB on Zr), +53; 1/4 at 3.16 Å and 3/4 at 6.06 Å, +56; half at 3.16 Å and half at 6.06 Å (0.4 μB on Zr), +81. With each relaxed and with the full k-points, the best other state lies 50 meV per Zr higher. The list leaves out further states, from +108 up.", "Band gap (r²SCAN+D3): none, so it is a metal. The density of states at the Fermi level, averaged over about 0.1 eV, is 0.44 per eV per atom. Its spin polarisation is 10%, in favour of the majority spin."]}, "run_times": {"this_calculation": ["r²SCAN+D3 single point, 8 runs: from 3 s (6 atoms, 7×7×7 k-mesh, light settings) to 10 s (12 atoms, 256 k-points, spin-polarised, light settings) on 4 vCPUs (AMD EPYC), summing to 51 s.", "r²SCAN+D3 single point, 3 runs (spin-polarised): from 7 s (12 atoms, 500 k-points) to 14 s (24 atoms, 108 k-points, light settings) on 16 vCPUs, summing to 29 s.", "r²SCAN+D3 relaxation (6 atoms, 7×7×7 k-mesh, spin-polarised, 4 steps): 7 s on 4 vCPUs (AMD EPYC).", "r²SCAN+D3 relaxation (12 atoms, 196 k-points, spin-polarised, 5 steps): 9 s on 16 vCPUs (Intel Xeon).", "r²SCAN+D3 single point (6 atoms, 7×7×7 k-mesh, spin-polarised, light settings): 12 s on 4 vCPUs (AMD EPYC).", "r²SCAN+D3 single point with band energies (6 atoms, 1,024 k-points, bands at 96 k-points, spin-polarised): 11 s on 4 vCPUs (AMD EPYC).", "s-dftd3, D3 dispersion energies at several volumes (6 atoms): 1 s on 4 vCPUs (AMD EPYC).", "Together these used 16 vCPU-minutes."]}}